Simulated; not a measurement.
{"material": "amorphous SiO₂/largely crystalline HfO₂ with an oxide layer of 75% Zr and 25% Ti", "family": "dipole layers between amorphous silica and largely crystalline hafnia", "design": {"dopant": "Zr", "codopant": "Ti", "share": 25}, "added_cations_1e14_per_cm2": {"Ti": 1.81, "Zr": 5.44}, "method": "Learned potentials made this structure. NEP89 quenched the two films, and PET-MAD relaxed them, and then, with every mass set to 25 u, melted the middle of the stack at 5000 K, held it at 3200 K for 4.5 ps, cooled it to 1400 K in 9 ps and then to 100 K, and relaxed it. r²SCAN at 500 eV (PAW, Γ point, dipole correction) then relaxed it for up to 12 steps, towards 0.12 eV/Å. Atoms tagged 0 stayed where the potentials put them, and those tagged 2 moved as one body. The undoped stacks' and crystalline oxides' values were calculated beforehand in the DFT code, with the same PAW files. A threshold shift is the vacuum step of a blank, which is the same stack with a layer of HfO₂, less this stack's.", "check_against_measurements": "This method missed its check: for six elements, differences between mean shifts were 0.32 V off, where 0.25 was allowed and predicting no change gives 0.44. That supports a large change's direction, and not its size. The other quantities are unchecked. Measured with Ti alone, in other stacks: about +0.25 V for 1 nm of its oxide (Maeng et al., Applied Physics Letters 96, 082905, 2010). No measured shift was compared for Zr.", "limits": "There is no silicon channel, gate metal or fixed charge, and the layer was put at the interface by hand. The potentials have no explicit long-range electrostatics. PET-MAD's energies favour large dipoles more than r²SCAN's do, so it probably exaggerates differences between layers. The slab's free faces can set its gap. The melt's height is fixed by an assumed volume for each oxide, which the added thickness mostly repeats.", "note": "This is one small glass. Its step scatters from glass to glass by 0.6 to 1.2 V, depending on the layer, so only the mean of many is a prediction. A state's shares are as the DFT code divides it among the atoms, and another division would give other shares.", "zero_of_the_shifts": "The blank only adds HfO₂ to HfO₂, which should shift nothing, yet its vacuum step lies 0.26 ± 0.05 V from that of the stack with no layer, for an unknown cause. So the zero of these shifts is unsure by about that much, and those from the blank were mostly more negative than the measured ones. This layer's mean shift is negative from the blank and positive from the stack with no layer, so the calculation doesn't show which way it moves a threshold.", "threshold_shift_of_all_cells_V": {"mean": -0.047, "standard_error": 0.061, "cells": 127, "mean_from_the_stack_with_no_layer": 0.218}, "r2SCAN": {"vacuum_step_hafnia_less_silica_eV": -1.103, "slab_gap_eV": 3.42, "highest_filled_state_shares": {"O": 0.95, "Si": 0.0, "Hf": 0.05, "Zr": 0.0, "Ti": 0.0}, "lowest_empty_state_shares": {"O": 0.2, "Si": 0.0, "Hf": 0.04, "Zr": 0.01, "Ti": 0.75}, "threshold_shift_V": -0.752, "largest_force_left_eV_per_angstrom": 0.139, "dopants": {"Ti": {"effective_coordination_number": 4.77, "oxygen_bond_angstrom": 1.927, "share_of_its_oxygens_on_Si": 0.0, "share_of_its_oxygens_on_Hf": 1.0}, "Zr": {"effective_coordination_number": 4.61, "oxygen_bond_angstrom": 2.045, "share_of_its_oxygens_on_Si": 0.52, "share_of_its_oxygens_on_Hf": 0.44}}, "Si_O_Si_bridges": 42, "oxygens_on_one_Si": 12, "O_O_bonds": 0}, "structure_from_the_learned_potentials": {"cell_angstrom": [10.5, 10.5, 29.0], "elements": "O O O O O O O O O O Si O O Si O Si O Si Si Si O O Si O Si Si O O O O O O O O O Si Si Si Si O O O O Si Si Si Si O O O O O O Si O Si Si Si O Si Si O O O Si O O O O O O O Hf O O Hf O O O Hf Hf O Hf O Hf Hf Hf Hf O Hf O O Hf O O O Hf Hf Hf O O O O O O O O O O O O Hf Hf O Hf Hf O O O Hf O O Hf O O O O O Hf O O O O O O Hf O O Hf O O O O Hf Zr Zr Ti O O O O O O Zr Zr O O O Zr O Zr O O O O Ti O O", "tags": "000000101001100110010111001110000001011111110011010100101011101010111111111211222211112211212122112222211112221211221211111121212122122122112222111111111111111111111111", "positions_angstrom": [[5.554, 1.892, 6.147], [6.562, 4.452, 5.639], [10.26, 9.547, 7.584], [0.335, 1.472, 8.703], [4.855, 10.169, 7.511], [3.696, 0.195, 5.171], [3.788, 4.055, 10.337], [0.95, 10.071, 5.258], [4.268, 8.776, 16.526], [6.982, 8.707, 7.612], [5.445, 3.518, 6.441], [4.001, 6.572, 10.919], [6.457, 1.69, 14.014], [2.313, 3.588, 6.075], [0.058, 5.784, 7.85], [3.496, 7.248, 9.515], [1.722, 2.985, 11.821], [0.138, 5.9, 6.235], [1.889, 1.726, 8.307], [5.191, 8.429, 15.201], [4.656, 7.613, 8.417], [2.451, 6.249, 8.784], [0.542, 8.166, 13.539], [7.93, 3.65, 9.507], [2.177, 0.62, 5.631], [10.296, 10.442, 8.913], [1.54, 3.659, 16.401], [4.212, 2.218, 12.053], [8.195, 0.315, 15.657], [8.821, 9.131, 5.554], [3.919, 3.954, 5.983], [5.776, 3.847, 8.031], [0.394, 7.495, 5.886], [2.238, 0.575, 7.239], [6.264, 9.827, 5.371], [7.014, 0.266, 14.545], [7.304, 8.705, 5.999], [3.137, 2.691, 10.958], [0.905, 5.946, 9.223], [10.216, 4.688, 12.535], [8.687, 0.105, 9.147], [6.119, 5.399, 10.085], [2.756, 8.58, 10.055], [0.314, 3.727, 11.386], [7.601, 5.665, 6.081], [6.919, 4.729, 8.835], [7.55, 10.337, 10.252], [4.411, 7.912, 13.89], [7.612, 5.646, 7.704], [0.696, 4.592, 10.06], [9.173, 5.46, 5.635], [1.238, 8.947, 12.289], [2.057, 3.175, 7.622], [10.387, 9.056, 6.042], [0.551, 9.865, 10.145], [5.102, 0.3, 6.027], [4.8, 5.135, 11.01], [5.566, 8.991, 8.377], [9.695, 2.589, 11.081], [1.273, 8.581, 10.724], [8.086, 2.79, 10.901], [7.103, 7.134, 5.544], [4.869, 4.885, 12.618], [1.957, 2.213, 5.208], [8.053, 8.4, 12.586], [1.336, 4.87, 5.725], [6.108, 9.691, 9.76], [7.29, 6.984, 12.472], [1.715, 0.991, 16.317], [0.528, 7.204, 10.223], [2.781, 1.731, 9.683], [7.334, 1.331, 10.91], [1.178, 2.818, 18.292], [3.369, 1.484, 14.405], [10.063, 6.699, 18.263], [1.352, 7.081, 22.297], [8.286, 9.623, 19.866], [8.337, 6.869, 20.209], [8.352, 5.715, 23.773], [10.102, 4.416, 23.402], [4.854, 1.832, 22.3], [4.854, 5.712, 23.769], [8.408, 8.014, 18.546], [6.704, 1.211, 18.498], [4.987, 2.507, 18.498], [3.275, 4.913, 16.471], [6.6, 9.664, 23.399], [6.605, 4.419, 23.4], [4.838, 1.44, 20.237], [10.023, 5.316, 19.722], [6.601, 8.192, 22.007], [3.197, 3.607, 18.268], [1.351, 1.83, 22.301], [1.315, 6.742, 20.232], [1.351, 8.521, 23.822], [8.35, 0.463, 23.776], [3.101, 10.372, 19.821], [10.096, 0.164, 19.633], [10.1, 9.666, 23.4], [3.103, 2.941, 22.015], [10.102, 2.942, 22.014], [8.349, 8.521, 23.819], [4.856, 3.272, 23.826], [9.949, 3.873, 18.201], [1.359, 1.468, 19.919], [4.944, 9.439, 19.994], [6.499, 8.786, 18.275], [4.849, 0.462, 23.772], [10.102, 8.192, 22.01], [3.102, 8.193, 22.01], [3.551, 0.866, 18.169], [8.352, 7.08, 22.294], [3.102, 5.214, 19.718], [8.001, 5.046, 14.895], [4.851, 7.08, 22.295], [3.103, 4.416, 23.402], [8.651, 1.664, 20.204], [1.353, 5.711, 23.77], [8.22, 4.267, 19.964], [6.526, 5.388, 19.605], [1.295, 4.189, 19.86], [4.853, 2.093, 16.439], [1.247, 7.826, 18.565], [4.841, 6.786, 20.055], [8.353, 3.273, 23.826], [10.427, 1.621, 14.532], [10.099, 5.663, 21.814], [9.963, 1.386, 17.9], [8.352, 1.829, 22.301], [4.936, 4.167, 19.892], [1.352, 3.27, 23.829], [3.095, 0.414, 21.815], [2.37, 6.101, 18.049], [3.102, 5.665, 21.815], [10.098, 0.414, 21.816], [8.297, 2.714, 18.582], [4.852, 8.52, 23.823], [6.599, 0.414, 21.815], [1.663, 2.501, 14.774], [4.917, 6.132, 17.615], [1.349, 0.461, 23.774], [6.604, 5.664, 21.812], [6.605, 2.943, 22.012], [3.101, 9.667, 23.4], [10.21, 0.212, 15.894], [8.368, 5.342, 13.024], [4.824, 7.928, 18.368], [5.08, 4.556, 15.42], [6.634, 3.818, 17.945], [2.906, 4.136, 14.291], [10.087, 9.218, 17.92], [6.409, 7.442, 15.55], [0.443, 9.096, 14.868], [3.282, 6.237, 13.664], [6.622, 5.571, 16.246], [5.602, 10.056, 15.077], [3.114, 8.644, 18.628], [7.55, 3.768, 12.093], [3.8, 0.471, 16.185], [8.219, 9.181, 11.183], [4.838, 2.916, 13.847], [9.489, 7.765, 13.142], [2.927, 6.53, 15.537], [7.466, 6.289, 17.958], [1.203, 9.427, 19.919], [6.484, 10.403, 19.81], [7.485, 9.586, 13.521], [1.399, 6.798, 13.474]]}, "structure_after_r2SCAN": {"cell_angstrom": [10.5, 10.5, 29.0], "elements": "O O O O O O O O O O Si O O Si O Si O Si Si Si O O Si O Si Si O O O O O O O O O Si Si Si Si O O O O Si Si Si Si O O O O O O Si O Si Si Si O Si Si O O O Si O O O O O O O Hf O O Hf O O O Hf Hf O Hf O Hf Hf Hf Hf O Hf O O Hf O O O Hf Hf Hf O O O O O O O O O O O O Hf Hf O Hf Hf O O O Hf O O Hf O O O O O Hf O O O O O O Hf O O Hf O O O O Hf Zr Zr Ti O O O O O O Zr Zr O O O Zr O Zr O O O O Ti O O", "tags": "000000101001100110010111001110000001011111110011010100101011101010111111111211222211112211212122112222211112221211221211111121212122122122112222111111111111111111111111", "positions_angstrom": [[5.554, 1.892, 6.147], [6.562, 4.452, 5.639], [10.26, 9.547, 7.584], [0.335, 1.472, 8.703], [4.855, 10.169, 7.511], [3.696, 0.195, 5.171], [3.894, 3.944, 10.337], [0.95, 10.071, 5.258], [4.708, 8.254, 16.644], [6.982, 8.707, 7.612], [5.445, 3.518, 6.441], [4.025, 6.488, 10.888], [6.645, 1.263, 14.047], [2.313, 3.588, 6.075], [0.058, 5.784, 7.85], [3.52, 7.181, 9.499], [1.766, 2.92, 11.723], [0.138, 5.9, 6.235], [1.889, 1.726, 8.307], [5.55, 7.869, 15.298], [4.656, 7.613, 8.417], [2.489, 6.167, 8.765], [0.696, 7.827, 13.422], [7.937, 3.631, 9.485], [2.177, 0.62, 5.631], [10.296, 10.442, 8.913], [1.92, 2.917, 16.529], [4.205, 1.964, 11.982], [8.334, 0.204, 15.972], [8.821, 9.131, 5.554], [3.919, 3.954, 5.983], [5.776, 3.847, 8.031], [0.394, 7.495, 5.886], [2.238, 0.575, 7.239], [6.264, 9.827, 5.371], [7.282, -0.053, 14.744], [7.304, 8.705, 5.999], [3.184, 2.595, 10.913], [0.938, 5.888, 9.195], [10.252, 4.615, 12.434], [8.698, 0.039, 9.208], [6.169, 5.393, 10.111], [2.768, 8.523, 9.988], [0.349, 3.639, 11.306], [7.601, 5.665, 6.081], [6.919, 4.729, 8.835], [7.538, 10.295, 10.294], [4.602, 7.346, 14.105], [7.612, 5.646, 7.704], [0.717, 4.512, 9.988], [9.173, 5.46, 5.635], [1.36, 8.749, 12.259], [2.057, 3.175, 7.622], [10.387, 9.056, 6.042], [0.554, 9.826, 10.15], [5.102, 0.3, 6.027], [4.843, 5.074, 11.016], [5.566, 8.991, 8.377], [9.707, 2.513, 11.024], [1.3, 8.522, 10.665], [8.1, 2.744, 10.861], [7.103, 7.134, 5.544], [4.93, 4.722, 12.602], [1.957, 2.213, 5.208], [8.242, 8.294, 12.658], [1.336, 4.87, 5.725], [6.114, 9.657, 9.769], [7.327, 6.974, 12.648], [1.929, 0.372, 16.278], [0.542, 7.153, 10.17], [2.82, 1.663, 9.633], [7.31, 1.31, 10.886], [1.759, 1.584, 18.312], [3.766, 1.052, 14.548], [10.453, 5.445, 18.45], [1.72, 5.824, 22.421], [8.671, 8.366, 20.081], [8.643, 5.598, 20.336], [8.72, 4.458, 23.897], [10.471, 3.159, 23.526], [5.223, 0.575, 22.424], [5.223, 4.456, 23.893], [8.803, 6.78, 18.745], [7.047, 0.008, 18.731], [5.36, 1.435, 18.704], [3.6, 4.182, 16.551], [6.969, 8.408, 23.523], [6.973, 3.162, 23.524], [5.052, 0.286, 20.343], [10.516, 4.01, 19.834], [6.969, 6.935, 22.131], [3.699, 2.645, 18.243], [1.72, 0.573, 22.425], [1.71, 5.504, 20.377], [1.719, 7.264, 23.946], [8.718, -0.794, 23.9], [3.421, 9.318, 19.891], [10.477, -1.049, 19.766], [10.468, 8.41, 23.524], [3.471, 1.685, 22.14], [10.471, 1.685, 22.138], [8.717, 7.265, 23.943], [5.224, 2.015, 23.95], [10.426, 2.562, 18.328], [1.673, 0.298, 20.071], [5.247, 8.304, 20.088], [6.911, 7.653, 18.47], [5.217, -0.794, 23.896], [10.471, 6.935, 22.134], [3.47, 6.936, 22.134], [3.53, 0.016, 18.244], [8.72, 5.823, 22.419], [3.512, 4.077, 19.845], [8.264, 4.709, 14.793], [5.22, 5.824, 22.419], [3.472, 3.159, 23.526], [9.046, 0.432, 20.298], [1.721, 4.454, 23.894], [8.698, 3.026, 20.075], [7.029, 4.132, 19.756], [1.801, 2.953, 19.914], [5.373, 0.982, 16.722], [1.6, 6.697, 18.773], [5.226, 5.629, 20.071], [8.721, 2.016, 23.95], [10.692, 1.164, 14.499], [10.468, 4.406, 21.938], [10.347, 0.115, 17.956], [8.721, 0.573, 22.426], [5.32, 3.053, 20.088], [1.72, 2.013, 23.954], [3.463, -0.843, 21.939], [2.8, 5.074, 18.228], [3.47, 4.408, 21.94], [10.466, -0.843, 21.941], [8.71, 1.471, 18.66], [5.22, 7.264, 23.947], [6.968, -0.842, 21.94], [1.973, 1.961, 14.821], [5.196, 5.386, 17.462], [1.717, -0.795, 23.898], [6.972, 4.407, 21.936], [6.973, 1.686, 22.137], [3.469, 8.411, 23.524], [10.376, -0.246, 15.793], [8.433, 5.255, 12.972], [5.158, 6.926, 18.583], [5.407, 3.754, 15.434], [7.025, 2.613, 18.235], [3.142, 3.605, 14.291], [10.451, 7.942, 18.236], [6.751, 6.85, 15.612], [0.537, 8.622, 14.822], [3.392, 5.782, 13.816], [6.877, 4.944, 16.213], [5.963, 9.458, 14.981], [3.421, 7.636, 18.626], [7.545, 3.675, 12.081], [4.064, -0.26, 16.224], [8.138, 9.183, 11.319], [5.055, 2.484, 13.713], [9.675, 7.451, 12.896], [3.026, 5.822, 15.706], [7.766, 5.128, 18.012], [1.612, 8.249, 20.158], [6.911, 9.15, 19.918], [8.193, 9.419, 13.828], [1.602, 6.505, 13.431]]}, "run_times": ["melt and quench of 2 cells with the learned potential PET-MAD, 64 runs (168 atoms): 2,771 to 4,837 s each on 4 vCPUs (AMD EPYC, Intel Xeon).", "r²SCAN relaxation, 128 runs (168 atoms): 106 to 725 s each on 16 vCPUs (AMD EPYC, Intel Xeon).", "HSE06 single point, 4 runs (168 atoms): 511 to 561 s each on 16 vCPUs (AMD EPYC)."]}